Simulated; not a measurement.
{"formula": "Rb2CaMgBr6", "space_group": "Fm-3m", "property": "effective masses", "method": {"name": "r²SCAN+rVV10 without spin–orbit coupling or phonons, as the bare bands' conductivity masses, averaged over each edge's carriers at 300 K", "program": "The DFT code and BoltzTraP2 26.3.1", "known_error": "In our tests against HSE06 with spin–orbit coupling, r²SCAN's mean masses were 8% off for the electrons of 12 semiconductors and 13% off for the holes of nine, which were mostly too light."}, "notes": ["The distance to the next band is the least at one k-point, among the states within 0.1 eV of the edge.", "Spin–orbit coupling splits a degenerate valence top, and in our tests on nine cubic crystals made the holes' density-of-states mass 1.8 times lighter.", "The remaining notes are on the crystal's structure and ground state.", "The gap of a halide in r²SCAN+rVV10 is typically 25 to 35% too narrow, by our tests."], "structure": {"cell": {"a": 10.905}, "sites": [["Rb", "8c", 0.25, 0.25, 0.25], ["Ca", "4a", 0, 0, 0], ["Mg", "4b", 0.5, 0.5, 0.5], ["Br", "24e", 0.2582, 0, 0]], "relaxed_in": "r²SCAN+rVV10", "starting_structure": "a calculated one from the Alexandria database"}, "values": {"electron_mass_mₑ": 0.33, "electron_density_of_states_mass_mₑ": 0.32, "effective_density_of_conduction_states_at_300_K_per_cm3": 4.6e+18, "conduction_bottom_at": "Γ", "distance_to_the_next_conduction_band_eV": 0.63, "hole_mass_mₑ": 1.6, "hole_density_of_states_mass_mₑ": 6.4, "effective_density_of_valence_states_at_300_K_per_cm3": 4.1e+20, "valence_top_at": "Γ", "distance_to_the_next_valence_band_eV": 0.0}, "ground_state": {"method": "r²SCAN+rVV10", "program": "dft", "energy_above_hull_meV_per_atom": 25, "magnetic_order": "none"}, "notes_on_the_results": {"notes": ["Three bands meet at the valence top, to within 5 meV."]}, "run_times": {"this_property": ["r²SCAN+rVV10 single point with band energies, 3 runs (10 atoms, 3×3×3 k-mesh): from 9 s (bands at 16 k-points) to 20 s (bands at 27 k-points) on 4 vCPUs (Intel Xeon), summing to 41 s.", "r²SCAN+rVV10 single point with band energies, 4 runs (10 atoms, 3×3×3 k-mesh): from 11 s (bands at 155 k-points) to 19 s (bands at 320 k-points) on 16 vCPUs (Intel Xeon), summing to 59 s.", "BoltzTraP2, band interpolation and Boltzmann transport (10 atoms, 7 bands, 254 irreducible k-points): 8 s on 4 vCPUs (AMD EPYC).", "Together these used 19 vCPU-minutes."]}}